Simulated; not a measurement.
{"formula": "Ta3InC2", "space_group": "P6_3/mmc", "property": "electric field gradients and quadrupole couplings", "method": {"name": "r²SCAN", "program": "dft", "known_error": "In our tests on 74 crystals, 83 quadrupole couplings of various elements lay typically 10% from the measured ones, and within 25% four times in five, though small ones can be far off."}, "notes": ["The gradients are for atoms at rest. Vzz is the tensor's principal value of largest size. A coupling is the size of eQVzz/h, for the isotope's tabulated quadrupole moment Q (Stone, IAEA, INDC(NDS)-0833, 2021). A site's number counts its element's sites in the structure's order.", "Spin–orbit coupling is left out, which can move the gradients at and beside Ta and In. In our tests it moved some heavy elements' by next to nothing, and Bi's in Bi₂Se₃ by over half."], "caution": "Some of these results are doubtful; see the notes after them.", "structure": {"cell": {"a": 3.119, "c": 19.892}, "sites": [["Ta", "2a", 0, 0, 0], ["Ta", "4f", "1/3", "2/3", 0.1281], ["In", "2b", 0, 0, 0.25], ["C", "4f", "1/3", "2/3", 0.5657]], "relaxed_in": "r²SCAN", "starting_structure": "a calculated one from the Open Quantum Materials Database"}, "values": {"sites": {"Ta1": {"Vzz_1e21_V_per_m2": -1.92, "asymmetry": 0.0, "isotope": "181Ta", "quadrupole_coupling_size_MHz": 147, "highest_NQR_line_MHz": 31.5}, "Ta2": {"Vzz_1e21_V_per_m2": 14.2, "asymmetry": 0.0, "isotope": "181Ta", "quadrupole_coupling_size_MHz": 1089, "highest_NQR_line_MHz": 233}, "In": {"Vzz_1e21_V_per_m2": -18.9, "asymmetry": 0.0, "Vzz_axis": "along c", "isotope": "115In", "quadrupole_coupling_size_MHz": 353, "highest_NQR_line_MHz": 58.8}, "C": {"Vzz_1e21_V_per_m2": -0.13, "asymmetry": 0.0}}}, "ground_state": {"method": "r²SCAN", "program": "dft", "energy_above_hull_meV_per_atom": 25, "magnetic_order": "none"}, "notes_on_the_results": {"notes": ["By Löwdin's projections, In's p orbital along the axis of Vzz holds 0.99 electrons, and the two across it 0.66 each on average. These counts move charge from anions to cations, so they compare only between sites with like neighbours, and to about 0.03 electron. In our tests such counts followed large changes of a gradient, but not always those of about 10%.", "At Ta1, Ta2 and C, a coarser mesh of k-points may change the gradient by up to a quarter, or by 0.04 × 10²¹ V/m² where it is small."]}, "run_times": {"this_property": ["r²SCAN single point with electric field gradients (12 atoms, 1,600 k-points): 10 s on 16 vCPUs (AMD EPYC).", "r²SCAN single point with electric field gradients (12 atoms, 768 k-points): 13 s on 4 vCPUs (AMD EPYC).", "r²SCAN single point (12 atoms, 768 k-points): 19 s on 4 vCPUs (AMD EPYC).", "Together these used 4.8 vCPU-minutes."]}}